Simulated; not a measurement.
{"material": "amorphous TiO₂", "defect": "interstitial K", "method": "These results are calculated by density functional theory, in the hybrid HSE06 unless a key names another functional. The film is modelled by 6 periodic cells, with no surface, which were chosen from 8 for a low energy and a wide gap. First the learned potential PET-MAD-S 1.6 quenched them from the melt at about 50 K/ps, with springs to keep hot anions from pairing. r²SCAN then aged each by keeping whichever of over 100 local disturbances lowered it, and r²SCAN+rVV10 relaxed it to zero stress. Plain r²SCAN then relaxed its atoms once more. Each site is a random hollow of a cell. The film only relaxes about the defect, and isn't melted or annealed with it, so an impurity that was there during growth may be bonded otherwise. The search can move the defect by a bond or more, and to another place at each charge. Our plane-wave PAW DFT code relaxed each charge at fixed volume and spin, first in r²SCAN (500 eV) from distorted starts and from the neighbouring charges' structures, and then in HSE06 (450 eV) from the best of those, at Γ. Spin–orbit coupling and zero-point motion are left out. Charged cells have Kumagai and Oba's correction, and vertical levels that of Gake et al., both in our own code, with the film's dielectric constants from perturbation theory in r²SCAN, at Γ in one to three of its cells.", "known_error": "In our tests, mostly on vacancies, H and main-group guests in oxides and nitrides, a site's thermodynamic level in HSE06 moved by 0.05 eV in VASP at the same structures (root mean square), by 0.2 in a cell four times as large, and by 0.2 with 60% more starts, which moved a mean of six sites by 0.1. Most hardly moved, and a few by 1 eV or more. Those starts moved HSE06's vertical levels by 0.4 eV, and formation energies in both HSE06 and r²SCAN by 0.2, apart from two sites in Si₃N₄. Where we compared them, HSE06's gaps of such cells lay from about 1.5 eV under measured ones (SiO₂ and AlN) to about 1 over (Nb₂O₅), so whether a level near an edge is in a real film's gap isn't settled.", "check_against_measurements": "In HSE06, eleven vertical levels in amorphous oxides were 0.9 eV from measured absorption, photoemission and detrapping energies (root mean square), which misses our bar of 0.6, though an absorption also has the attraction that these leave out. The error in a change was 1.2 eV, against 2.1 for predicting none. HSE06's thermodynamic levels in two silicate glasses failed against redox potentials in melts: under 80% of pairs were in order, and changes were worse than predicting none. A melt compensates each charge and these cells don't, and the errors follow the defect's charge, by about 1 eV for each unit.", "definitions": "A level is the Fermi level at which two relaxed charges are equal in energy, whatever barrier lies between them. A vertical level keeps the atoms of its first charge, and has no attraction between electron and hole. Each method's edges are its own highest filled and lowest empty levels of the same cell with nothing added. They can be tail states, and they and the film's own traps can lie on the miscoordinated atoms that a fast quench leaves. U is the level at which a charge gains an electron less that at which it loses one. It is given only at sites where every carrier is on or beside the defect, and the spin on the K changes in both steps with no bond between anions made or broken, so its mean needn't be the difference of the mean levels. A carrier counts as spread if under about half of it lies in a sphere of 15 atoms' volume. So small a cell can't hold a shallow, hydrogen-like state. A state with no unpaired electron is spin-restricted. Each method has its own state of each charge, which is the lowest that it found, except that one with a spread carrier has to be 0.7 eV lower to count, and one with a carrier trapped elsewhere 0.5 eV. Charges that weren't tried can be lower, as the film itself can trap further carriers. A bond is any contact within 0.45 Å of the covalent radii's sum that no third atom bridges at over 80°. Formation energies have the Fermi level at the method's own valence edge, and exchange atoms with bcc K. They leave out what the glass itself gained, where undoing the defect shows a gain. If the K held all the change, its formal valence would be the charge. An atom's spin or share is that in its Voronoi cell.", "charges_tried": ["+1", "0"], "site": "3 of 6", "place_angstrom": [1.87, 8.16, 0.7], "the_host_cells_atoms_by_number_of_bonds_in_r2scan": {"O": {"2": 15, "3": 51, "4": 6}, "Ti": {"5": 11, "6": 23, "7": 2}}, "structure_before_relaxing_made_from_the_r2scan_host": {"lattice_angstrom": [[10.487, 0.106, 0.014], [0.114, 10.981, 0.241], [0.017, 0.239, 10.713]], "positions_angstrom": {"O1": [6.76, 10.45, 10.22], "O2": [5.53, 4.83, 2.28], "O3": [4.77, 5.55, 10.15], "O4": [4.25, 8.07, 8.54], "O5": [6.57, 1.28, 1.33], "O6": [2.35, 3.66, 6.35], "O7": [2.44, 10.53, 4.53], "O8": [7.01, 5.62, 9.1], "O9": [0.89, 9.74, 0.11], "O10": [2.96, 9.18, 2.09], "O11": [5.14, 6.14, 7.32], "O12": [2.54, 11.28, 7.85], "O13": [1.26, 11.02, 2.43], "O14": [10.51, 5.24, 1.99], "O15": [5.25, 8.4, 5.93], "O16": [8.03, 5.24, 6.68], "O17": [10.33, 3.77, 10.89], "O18": [1.51, 1.32, -0.18], "O19": [10.34, 4.93, 7.31], "O20": [3.52, 6.74, 1.22], "O21": [10.3, 7.32, 6.8], "O22": [0.78, 2.41, 7.95], "O23": [7.03, 9.34, 4.1], "O24": [3.74, 6.77, 4.85], "O25": [6.07, 3.58, 7.82], "O26": [4.7, 3.18, 0.64], "O27": [0.74, 2.7, 3.22], "O28": [9.84, 6.08, 9.46], "O29": [2.83, 9.12, 6.83], "O30": [0.33, 7.08, 0.6], "O31": [8.21, 10.33, 1.95], "O32": [8.21, 3.77, 2.57], "O33": [4.35, 1.87, 6.59], "O34": [9.52, 1.55, 1.7], "O35": [2.28, 6.34, 6.64], "O36": [9.49, 0.78, 10.05], "O37": [1.32, 7.17, 3.48], "O38": [3.7, 0.89, 0.93], "O39": [1.83, 5.41, 9.43], "O40": [3.73, 10.24, 10.18], "O41": [3.15, 4.97, 3.31], "O42": [10.23, 10.97, 6.58], "O43": [1.46, 1.49, 5.5], "O44": [0.58, 9.13, 5.17], "O45": [6.75, 1.93, 5.93], "O46": [3.51, 2.12, 3.72], "O47": [2.32, 4.02, 0.86], "O48": [6.95, 8.31, 8.52], "O49": [8.75, 9.08, 10.48], "O50": [0.47, 4.95, 4.96], "O51": [6.54, 6.06, 4.81], "O52": [5.69, 9.83, 1.75], "O53": [7.14, 3.56, 0.11], "O54": [5.52, 7.39, 3.0], "O55": [8.14, 7.61, 2.1], "O56": [1.34, 7.93, 8.83], "O57": [5.59, 1.83, 9.49], "O58": [9.43, 2.62, 5.8], "O59": [5.1, 4.12, 5.14], "O60": [5.49, 11.17, 4.68], "O61": [5.88, 7.73, 0.26], "O62": [5.42, 10.62, 7.65], "O63": [3.34, 3.02, 9.01], "O64": [6.24, 2.22, 3.41], "O65": [7.73, 0.83, 7.91], "O66": [9.6, 9.26, 8.29], "O67": [8.37, 7.79, 5.57], "O68": [8.86, 3.25, 8.81], "O69": [8.22, 0.63, 4.18], "O70": [10.38, 9.05, 2.5], "O71": [9.11, 6.4, 3.88], "O72": [7.87, 10.01, 6.6], "Ti73": [10.1, 7.09, 2.41], "Ti74": [6.88, 0.27, 3.06], "Ti75": [0.61, 5.41, 10.81], "Ti76": [2.98, 2.71, 10.76], "Ti77": [8.49, 1.1, 5.98], "Ti78": [5.48, 0.38, 0.22], "Ti79": [4.95, 5.67, 3.89], "Ti80": [7.42, 7.51, 3.91], "Ti81": [9.43, 6.11, 5.74], "Ti82": [3.8, 7.49, 6.71], "Ti83": [4.58, 8.16, 1.65], "Ti84": [1.9, 1.37, 3.67], "Ti85": [1.07, 6.27, 8.04], "Ti86": [3.83, 9.94, 8.34], "Ti87": [7.85, 9.9, 8.75], "Ti88": [0.51, 3.39, 6.18], "Ti89": [2.47, 10.56, 0.81], "Ti90": [1.44, 9.22, 3.44], "Ti91": [6.04, 1.59, 7.64], "Ti92": [1.59, 10.61, 6.23], "Ti93": [5.01, 2.14, 4.78], "Ti94": [0.11, 8.61, 9.93], "Ti95": [6.15, 4.94, 6.49], "Ti96": [5.8, 7.1, 9.22], "Ti97": [2.7, 2.28, 7.46], "Ti98": [3.92, 4.97, 1.14], "Ti99": [9.79, -0.08, 1.13], "Ti100": [6.17, 9.84, 5.77], "Ti101": [9.58, 9.05, 6.4], "Ti102": [9.91, 3.35, 2.09], "Ti103": [5.78, 3.96, 9.72], "Ti104": [6.61, 3.27, 1.87], "Ti105": [2.11, 5.84, 4.5], "Ti106": [8.69, 4.97, 8.52], "Ti107": [7.34, 8.94, 0.95], "Ti108": [10.29, 2.3, 9.58], "K109": [1.87, 8.16, 0.7]}}, "gap_in_hse06_ev": 4.27, "gap_in_r2scan_ev": 3.01, "levels": [{"charges": "+1/0", "above_valence_edge_in_hse06_ev": 3.61, "below_conduction_edge_in_hse06_ev": 0.66, "above_valence_edge_in_r2scan_ev": 2.86, "notes_on_hse06": ["Here a carrier lies mainly on the film's atoms beyond the defect's first neighbours at charge 0, in a trap that the film has anyway or that the defect made."]}], "states_in_hse06": [{"charge": "+1", "unpaired_electrons": 0, "lowest_of_the_charges_tried_at_fermi_levels": "below 3.61 eV", "formation_energy_in_r2scan_ev": -3.45, "correction_included_in_hse06_ev": 0.29, "bonds_of_the_added_K": "O at 2.43, O at 2.52, O at 2.52, O at 2.62, O at 2.69, O at 2.74, O at 2.79, O at 2.79, O at 3.03, O at 3.05 Å", "unpaired_electrons_tried_in_either_method": [0], "starts": {"HSE06": 1, "r²SCAN": 7}, "largest_force_ev_per_angstrom": 0.022, "relaxed_positions_of_atoms_that_moved_over_0.15_angstrom": {"O2": [5.58, 4.69, 2.4], "O20": [3.87, 6.53, 1.9], "O27": [0.87, 2.7, 3.12], "O28": [9.6, 6.0, 9.48], "O39": [1.66, 5.48, 9.49], "O40": [3.55, 10.2, 10.04], "O41": [3.1, 4.83, 3.58], "O54": [5.66, 7.54, 3.15], "O56": [1.13, 7.92, 8.76], "O61": [5.75, 7.8, 0.31], "Ti75": [0.34, 5.42, 10.73], "Ti78": [5.58, 0.5, 0.24], "Ti79": [4.86, 5.82, 3.77], "Ti83": [4.7, 8.26, 1.82], "Ti94": [-0.04, 8.67, 9.9], "Ti98": [4.05, 4.84, 1.18], "Ti106": [8.56, 4.88, 8.46], "K109": [2.78, 7.37, -0.21]}}, {"charge": "0", "unpaired_electrons": 1, "carriers": "some trapped elsewhere in the film", "lowest_of_the_charges_tried_at_fermi_levels": "above 3.61 eV", "formation_energy_in_r2scan_ev": -0.59, "bonds_of_the_added_K": "O at 2.43, O at 2.52, O at 2.53, O at 2.63, O at 2.68, O at 2.72, O at 2.78, O at 2.81, O at 2.99, O at 3.05 Å", "atoms_with_most_spin": [{"atom": "Ti107", "spin": 0.54, "from_the_added_atom_angstrom": 4.9, "bonds": "O at 1.93, O at 1.94, O at 1.97, O at 2.01, O at 2.03, O at 2.13 Å"}, {"atom": "Ti83", "spin": 0.28, "from_the_added_atom_angstrom": 2.9, "bonds": "O at 1.80, O at 1.89, O at 1.95, O at 1.96, O at 2.00 Å"}], "unpaired_electrons_tried_in_either_method": [1], "starts": {"HSE06": 3, "r²SCAN": 14}, "largest_force_ev_per_angstrom": 0.04, "relaxed_positions_of_atoms_that_moved_over_0.15_angstrom": {"O2": [5.57, 4.67, 2.4], "O10": [2.97, 9.11, 1.96], "O20": [3.86, 6.5, 1.9], "O27": [0.87, 2.7, 3.13], "O28": [9.6, 6.01, 9.5], "O39": [1.66, 5.47, 9.49], "O40": [3.52, 10.19, 10.03], "O41": [3.09, 4.82, 3.61], "O52": [5.68, 9.95, 1.84], "O54": [5.69, 7.48, 3.13], "O56": [1.12, 7.91, 8.78], "O61": [5.71, 7.76, 0.22], "Ti75": [0.35, 5.42, 10.74], "Ti78": [5.57, 0.51, 0.26], "Ti79": [4.86, 5.8, 3.77], "Ti83": [4.76, 8.24, 1.79], "Ti94": [-0.08, 8.67, 9.92], "Ti98": [4.05, 4.83, 1.17], "Ti106": [8.56, 4.89, 8.47], "K109": [2.78, 7.37, -0.2]}}]}